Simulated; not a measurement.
{"step": "MoO2(NH3)Br* → MoO2(NH2)Br* + H*", "face": "β-Mo₂N(001)", "about": "Part of a network of reactions for the thermal atomic layer deposition of Mo2N on itself. The slab was cut from the crystal at rev-vdW-DF2's lattice (a = 4.244, c = 7.987 Å), and is 10.3 Å thick, with its lowest 67% of atoms held and Mo and N outermost. In rev-vdW-DF2 it had the lowest surface energy of 12 endings with the film's own formula, of 8 low-index faces that aren't polar, each in its smallest cell. In rev-vdW-DF2's tests of this slab with Cl, CO and an adatom, a finer k-mesh than the energies' moved an energy of adsorption by up to 0.03 eV (1.3%), a wider cell (where the site was the same) by 0.01 eV (0.4%), and more held layers by 0.01 eV (0.6%), where the percentages are of those energies' mean size. In rev-vdW-DF2 3.5% of the bulk crystal's phonon modes are imaginary, down to 125i cm⁻¹, so it may distort, though this slab didn't. By that functional's static energies this ending would take up more N wherever the film is stable, so a lone fragment here binds to a face that would probably be partly covered. Vibrations are taken on a rigid slab, so by the reduced mass the stretch of a bond to one of its N, other than H's, can be a quarter or more too low. The film is taken to be this form of the crystal, though it may grow in another, or be amorphous.", "method": "Plane-wave PAW DFT in our DFT code. rev-vdW-DF2 made the structures and vibrations, from starts that learned potentials proposed, and r²SCAN+rVV10, optB88-vdW and RPBE are single points on those structures. optB88-vdW is close kin to rev-vdW-DF2, so their agreement shows little, and RPBE has no dispersion, so it binds large fragments too weakly. A star marks what is adsorbed. Each fragment is alone in its cell on a clean face, where a film that grows is crowded and rough. Energies are electronic, with no zero-point energy unless they say so. The slab is Mo72N36, with its lowest 72 atoms held, in a cell of 1.08 nm² by 27.5 Å, with a dipole correction. Its k-mesh is 2×2 shifted for structures and 3×3 shifted for energies, which are extrapolated from a Gaussian smearing of 0.2 eV. Each energy had a search for lower electronic states. rev-vdW-DF2's also tested for a magnet, and the other methods have spin only where it found one. Wavenumbers are with the slab held still, so by the reduced mass the stretch of a bond to one of its atoms is too low, by up to about half where that atom is much the lighter. Reactants and products are each at their lowest found, and apart, from runs that aren't among those timed here. Atoms count as bonded within 1.22 times the sum of their covalent radii plus 0.1 Å, and hollows of different stacking aren't told apart.", "search": "The learned potential PET-MAD began 18 scans and 40 guesses with the bonds half made, and refined the lowest, which it also tried at 24 other places. Another learned potential climbed from 32 copies of the lowest tops. DFT tried 1 of the lowest paths, and a lower one may exist. Moves between sites and conformers are taken to be faster than the step. One calculator jumped between all these structures, which is the likely cause of any warning on its trajectory's energy.", "known_errors": ["Against 15 barriers of small molecules on Ru, Rh, Ir and NiAl, derived from measurements (three are those of functionals that match molecular beams, one of them RPBE), the mean absolute error was 0.41 eV (46% of the mean size) in rev-vdW-DF2, 0.50 (55%) in r²SCAN+rVV10, 0.35 (39%) in optB88-vdW and 0.16 (18%) in RPBE. On average rev-vdW-DF2 put the 7 from the gas 0.56 eV (77%) too low, the 5 splittings on the surface 0.29 eV (31%) too low and the 3 recombinations 0.28 eV (22%) too high. In rev-vdW-DF2, 29 differences between them of over 0.2 eV (0.87 on average) were 58% off, and 86% had the right sign. So rev-vdW-DF2 missed our pass mark (0.2 eV and 25%, with differences under 50% off and 85% right in sign). RPBE met it. Trends between faces are barely tested. No measured case had a halogen, a precursor or a large ligand, or was on Mo or a silicide.", "In all 26 whole reactions that were checked against tabulated enthalpies (of metal halides, carbonyls and RuO₄), all four methods put the way from the gaseous precursor to the film too far uphill, by a mean 1.6 to 1.9 eV a molecule (47% to 57% of the mean size). Their spread doesn't show this error, and how it's shared among the steps is unknown.", "A random 162 steps were searched again on PET-MAD alone, about three times as hard and from another seed. In rev-vdW-DF2 its top was over 0.1 eV lower (about 14% of a typical barrier) in 24, and that much higher in 11. Only 10 of the lower ones were converged saddles that lead to the products, and those were at most 0.5 eV lower.", "As a test of the program alone, VASP made r²SCAN+rVV10 single points on the same structures for 1099 steps of smaller fragments without spin. Its barriers differed from our DFT code's by a mean 0.004 eV (0.6% of their mean size), and by at most 0.03."], "outcome": "The top is a saddle that was converged on DFT's forces, with a negative curvature along its mode. DFT relaxations from its two sides gave the structures before and after it. Those could stop at 0.05 eV/Å, so either may be a shelf and no true minimum.", "top_above_the_reactants_eV": {"rev-vdW-DF2": 0.5, "r²SCAN+rVV10": 0.54, "optB88-vdW": 0.57, "RPBE": 0.75, "range": "0.25 eV, 42% of their mean size (0.07 eV without RPBE)"}, "reaction_energy_eV": {"rev-vdW-DF2": -1.11, "r²SCAN+rVV10": -1.17, "optB88-vdW": -1.04, "RPBE": -0.82, "range": "0.35 eV, 34% of their mean size (0.13 eV without RPBE)", "signs": "agree"}, "rates": {"about": "By transition-state theory, at kT/h over the highest in free energy of the top and the two sides, with no tunnelling, diffusion or count of equivalent paths. Where two fragments meet, a constant is per site, and is to be multiplied by both coverages. The adsorbate's atoms vibrate harmonically on a rigid slab, with imaginary modes and those under 50 cm⁻¹ raised to that, which understates the entropy of what is loosely bound.", "°C": [200, 300, 400], "forward": {"rev-vdW-DF2_zero_point_change_to_the_top_eV": -0.17, "rev-vdW-DF2_prefactor_over_the_top_at_300_°C_per_s": "8.6e+11", "log10_rate_constant_per_s": {"rev-vdW-DF2": [8.3, 9.0, 9.4], "r²SCAN+rVV10": [7.9, 8.7, 9.2], "optB88-vdW": [7.6, 8.4, 8.9], "RPBE": [5.7, 6.8, 7.6], "range": [2.6, 2.2, 1.8], "range_without_RPBE": [0.7, 0.6, 0.5]}}, "backward": {"rev-vdW-DF2_zero_point_change_to_the_top_eV": 0.01, "rev-vdW-DF2_prefactor_over_the_top_at_300_°C_per_s": "1.4e+13", "log10_rate_constant_per_s": {"rev-vdW-DF2": [-4.2, -1.2, 1.0], "r²SCAN+rVV10": [-5.2, -2.0, 0.3], "optB88-vdW": [-4.2, -1.1, 1.0], "RPBE": [-3.8, -0.8, 1.3], "range": [1.4, 1.2, 1.0], "range_without_RPBE": [1.0, 0.9, 0.7]}}}, "in_rev-vdW-DF2": {"apart": {"MoO2(NH3)Br*": "Mo to 4 Mo; Br to 1 Mo; O to 1 Mo (×2)", "MoO2(NH2)Br*": "Mo to 4 Mo; Br to 1 Mo; N to 1 Mo; O to 1 Mo (×2)", "H*": "H to 4 Mo"}, "along_the_path": {"before": {"eV_against_the_top_on_the_structures_mesh": -0.44, "parting_N3–H5_Å": 1.03, "bonded": "Mo to 4 Mo; Br to 1 Mo; O to 1 Mo (×2)"}, "top": {"eV_against_the_top_on_the_structures_mesh": 0.0, "parting_N3–H5_Å": 1.39, "bonded": "Mo to 4 Mo; Br to 1 Mo; N to 1 Mo; H to 1 Mo; O to 1 Mo (×2)"}, "after": {"eV_against_the_top_on_the_structures_mesh": -1.49, "parting_N3–H5_Å": 3.01, "bonded": "Mo to 4 Mo; Br to 1 Mo; N to 1 Mo; H to 4 Mo; O to 1 Mo (×2)"}}, "at_the_top": {"bonds_to_the_slab_Å": {"Mo1–Mo(s)": [2.7, 2.77, 2.89, 2.96], "Br2–Mo(s)": [2.65], "N3–Mo(s)": [2.29], "H5–Mo(s)": [1.87], "O7–Mo(s)": [2.0], "O8–Mo(s)": [2.0]}, "own_bonds_Å": {"Mo1–Br2": 2.67, "Mo1–N3": 2.27, "N3–H4": 1.03, "N3–H6": 1.03, "Mo1–O7": 1.85, "Mo1–O8": 1.83}, "bader_charge_e": -1.31, "bader_charges_e": {"Mo1": 1.43, "Br2": -0.53, "N3": -1.09, "H4": 0.39, "H5": 0.03, "H6": 0.38, "O7": -0.96, "O8": -0.95}, "work_function_eV": {"clean": 4.15, "with_it": 4.09}, "d_band_centre_of_the_bonded_atoms_when_clean_eV": -0.3, "largest_move_of_a_slab_atom_Å": 0.13, "wavenumbers_cm-1": "1177i 70 84 123 127 168 177 220 239 297 317 401 413 444 459 601 679 700 910 1087 1449 1514 3336 3428", "structure_Å": "Mo1 0.00 0.00 1.69; Br2 1.72 1.92 2.38; N3 -1.52 1.64 2.09; H4 -1.13 2.42 2.64; H5 -2.33 2.40 1.27; H6 -2.29 1.21 2.61; O7 1.39 -1.20 1.83; O8 -1.41 -1.17 1.75; Mo(s) 1.52 1.64 -0.26; Mo(s) -1.47 -1.31 -0.25; Mo(s) 1.48 -1.29 -0.17; Mo(s) -1.45 1.65 -0.20"}}, "run_times": ["a search for a fragment's poses with the learned potential PET-MAD (116 atoms): 1,673 s on 16 vCPUs (Intel Xeon).", "a search for a step's saddles with the learned potential PET-MAD (116 atoms): 2,052 s on 16 vCPUs (Intel Xeon).", "rev-vdW-DF2 search for a saddle and its ends in our DFT code, with the learned potential PET-MAD choosing the steps (116 atoms): 967 s on 16 vCPUs (AMD EPYC).", "rev-vdW-DF2 relaxation of a slab in our DFT code (108 atoms): 56 s on 16 vCPUs (AMD EPYC).", "rev-vdW-DF2 single point on a slab in our DFT code, with a search for lower electronic states, 3 runs (108 to 116 atoms): 31 to 1,487 s each on 16 vCPUs (AMD EPYC, Intel Xeon).", "r²SCAN+rVV10 single point on a slab in our DFT code, with a search for lower electronic states, 2 runs (108 to 116 atoms): 227 to 326 s each on 16 vCPUs (AMD EPYC).", "optB88-vdW single point on a slab in our DFT code, with a search for lower electronic states, 2 runs (108 to 116 atoms): 95 to 156 s each on 16 vCPUs (Intel Xeon).", "RPBE single point on a slab in our DFT code, with a search for lower electronic states, 2 runs (108 to 116 atoms): 122 to 233 s each on 16 vCPUs (Intel Xeon).", "searches for saddles and their ends with a learned potential, and not DFT (116 atoms): 19 s on one shared H100.", "rev-vdW-DF2 force constants of an adsorbate by finite differences in our DFT code, 2 runs (116 atoms): 1,017 to 1,572 s each on 16 vCPUs (Intel Xeon)."]}